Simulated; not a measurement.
{"formula": "CsKNpCl6", "space_group": "P-31c", "property": "magnetic ground state among collinear orders", "method": {"name": "r²SCAN+rVV10", "program": "dft", "known_error": "On compounds of Ce, Yb and the actinides in our tests, it told rightly whether a magnet has a net moment or is an antiferromagnet in 29 of 41, and gave moments to 30 of 43 that have no magnetic order."}, "notes": ["The moments are spins alone, and a site's is that within a sphere whose radius is about 0.4 of its atom's shortest bond.", "The values with spin–orbit coupling rest on a further run, with no atom moved and the spins started along c. All the others leave it out. A small change in an actinide's spin doesn't show that the coupling matters little.", "A partly filled 5f shell has several states in r²SCAN, and a calculation can end in one that is up to 0.1 eV per atom above the lowest, with another gap and another ranking of the magnetic orders.", "The moments on neptunium are the spins alone, without the orbital moment, which opposes the spin and is usually as large or larger. The real moments on neptunium, and their order, may be quite different, or they may vanish.", "r²SCAN puts the filled 5f levels of neptunium too high and the empty ones too low, so the real gap may be much wider than r²SCAN's, as it was by 1.5 to 2 eV in our tests of three dioxides.", "With spin–orbit coupling a gap in r²SCAN+rVV10 is usually too narrow, so it needn't be nearer the real one than the gap without."], "caution": "Some of these results are doubtful; see the notes after them.", "structure": {"cell": {"a": 8.159, "c": 10.589}, "sites": [["Cs", "2c", "1/3", "2/3", 0.25], ["K", "2b", 0, 0, 0], ["Np", "2d", "2/3", "1/3", 0.25], ["Cl", "12i", 0.0808, 0.3937, 0.6101]], "relaxed_in": "r²SCAN+rVV10", "starting_structure": "a calculated one from the Alexandria database"}, "values": {"magnetic_order": "ferromagnetic", "kind_of_order_is_decided_in_this_method": false, "net_moment_μB_per_formula_unit": 3.0, "magnetisation_T": 0.11, "site_moments_μB": {"Np": 2.86}, "with_spin_orbit": {"sizes_of_spin_moments_μB": {"Np": 2.71}, "net_spin_moment_μB_per_formula_unit": 2.87}, "without_it_on_the_same_k_points": {"sizes_of_spin_moments_μB": {"Np": 2.86}, "net_spin_moment_μB_per_formula_unit": 3.0}, "list_of_orders": [{"order": "parallel spins", "energy_meV_per_magnetic_atom": 0}, {"order": "spins opposed in 1/3 of the Np–Np pairs at 7.09 Å", "energy_meV_per_magnetic_atom": 0.1}, {"order": "spins opposed in half of the Np–Np pairs at 7.09 Å", "energy_meV_per_magnetic_atom": 0.1}, {"order": "spins opposed in 2/3 of the Np–Np pairs at 7.09 Å", "energy_meV_per_magnetic_atom": 0.2}, {"order": "spins opposed in all of the Np–Np pairs at 7.09 Å", "energy_meV_per_magnetic_atom": 0.2}]}, "ground_state": {"method": "r²SCAN+rVV10", "program": "dft", "energy_above_hull_meV_per_atom": 57}, "notes_on_the_results": {"notes": ["By their coarse meshes of k-points, the list's energies can be several meV off.", "The magnetic order is undecided, since the lowest states are too close to rank with confidence. One of them has opposed spins and no net moment, and the values are for another. The spins lie 7.1 Å or more apart and hardly couple, so they would be paramagnetic at all but the lowest temperatures.", "This is the lowest state found from nine collinear starts. The list's distances and energies, per Np, are from rougher runs with fewer k-points, on the structure relaxed from parallel spins. The gap depends on the order: in r²SCAN+rVV10 and on the same k-points, another state, with opposed spins and no net moment, has a gap that is 0.08 eV wider. The list leaves out the state without moments, which lies at +2527."]}}